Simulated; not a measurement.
{"series": "Core levels of the products of the adsorption of H2O2 on bare silicides and aluminides", "what_changes": "the compound", "about": "These values are gathered from the members' own records, and the series may have further members that aren't given here. A pair of members is compared in the methods that have both. The methods disagree on it if two put it in opposite orders, each by more than any stated margin, and it's otherwise too close to tell if one is within that margin. Signs are counted likewise. A percentage is null where the mean size is within the margin. Agreement between methods doesn't show that they're right.", "quantities": [{"quantity": "O 1s binding energy from the Fermi level, in eV", "methods_and_checks": ["Plane-wave PAW DFT in VASP 6.6.1, as the difference of total energies with and without a core hole, corrected on a surface for the hole's periodic images. Each functional takes the same structure, which r²SCAN+rVV10 in our DFT code relaxed, mostly from a learned potential's proposal. Each element's binding energies are tied to one measured line, so the functionals' agreement on their size shows little, and it's their changes between members that test them. The runs have a frozen core, and on our test molecules r²SCAN's 2p shifts of Al, Si, P and S were on average 6 to 7% larger than all-electron PySCF's, by up to 0.6 eV, and some metals' were off by as large a share or more. A small shift whose initial- and final-state parts nearly cancel can be off by a larger one. A member with unlike atoms of an element gives the sort that its note names. Unless the quantity names an element, that atom can be of another element from one member to the next, as the one that binds comes first. Outside metals each face has its own zero, its vacuum level, so a change of binding energy between faces includes that of their potentials, and spectra wouldn't show it as it stands. Members can differ in their site and coverage, and their own records have the known errors."], "members": [{"member": "bare C54-TiSi₂(001)", "note": "1s of O in OH, bonded to H, and to Si and Ti of the surface; its sort is unchecked against measurements", "r²SCAN": 532.31, "RPBE": 532.2, "PBEsol": 532.32}, {"member": "bare CoSi₂(111), ending in a Si–Co–Si trilayer", "note": "1s of O in OH, bonded to H, and to Si and Co of the surface; its sort is unchecked against measurements", "r²SCAN": 531.71, "RPBE": 531.7, "PBEsol": 531.81}, {"member": "bare NiSi(010), in the setting Pnma, whose b is the shortest axis", "note": "1s of O in OH, bonded to H, and to Si of the surface; the mean of 1 at 531.17 and 1 at 532.04 in r²SCAN; its sort is unchecked against measurements", "r²SCAN": 531.6, "RPBE": 531.57, "PBEsol": 531.64}, {"member": "bare NiAl(110)", "note": "1s of O in OH, bonded to H, and to 2 Al and Ni of the surface; its sort is unchecked against measurements", "r²SCAN": 532.67, "RPBE": 532.56, "PBEsol": 532.68}, {"member": "bare RuAl(110)", "note": "1s of O in OH, bonded to H, and to Al and 2 Ru of the surface; its sort is unchecked against measurements", "r²SCAN": 532.29, "RPBE": 532.22, "PBEsol": 532.38}], "agreement": {"margin": 0.1, "all methods": {"on_each_member's_sign": {"agree": 5, "disagree": 0}, "on_each_pair's_order": {"agree": 9, "disagree": 0, "too_close_to_tell": 1}}, "RPBE against r²SCAN": {"on_each_member's_sign": {"agree": 5, "disagree": 0}, "on_each_pair's_order": {"agree": 9, "disagree": 0, "too_close_to_tell": 1}, "mean_difference": -0.066, "mean_absolute_difference_as_percent_of_the_mean_size": 0.0, "mean_absolute_difference_in_changes_between_members_as_percent_of_their_mean_size": 10.2}, "PBEsol against r²SCAN": {"on_each_member's_sign": {"agree": 5, "disagree": 0}, "on_each_pair's_order": {"agree": 9, "disagree": 0, "too_close_to_tell": 1}, "mean_difference": 0.05, "mean_absolute_difference_as_percent_of_the_mean_size": 0.0, "mean_absolute_difference_in_changes_between_members_as_percent_of_their_mean_size": 9.5}}}, {"quantity": "shift from free H2O2's O bonded to H and O, in eV", "methods_and_checks": ["Plane-wave PAW DFT in VASP 6.6.1, as the difference of total energies with and without a core hole, corrected on a surface for the hole's periodic images. Each functional takes the same structure, which r²SCAN+rVV10 in our DFT code relaxed, mostly from a learned potential's proposal. Each element's binding energies are tied to one measured line, so the functionals' agreement on their size shows little, and it's their changes between members that test them. The runs have a frozen core, and on our test molecules r²SCAN's 2p shifts of Al, Si, P and S were on average 6 to 7% larger than all-electron PySCF's, by up to 0.6 eV, and some metals' were off by as large a share or more. A small shift whose initial- and final-state parts nearly cancel can be off by a larger one. A member with unlike atoms of an element gives the sort that its note names. Unless the quantity names an element, that atom can be of another element from one member to the next, as the one that binds comes first. Outside metals each face has its own zero, its vacuum level, so a change of binding energy between faces includes that of their potentials, and spectra wouldn't show it as it stands. Members can differ in their site and coverage, and their own records have the known errors."], "members": [{"member": "bare C54-TiSi₂(001)", "note": "1s of O in OH, bonded to H, and to Si and Ti of the surface; counted from free H2O2's O bonded to H and O; its sort is unchecked against measurements", "r²SCAN": -4.8, "RPBE": -4.98, "PBEsol": -4.81}, {"member": "bare CoSi₂(111), ending in a Si–Co–Si trilayer", "note": "1s of O in OH, bonded to H, and to Si and Co of the surface; counted from free H2O2's O bonded to H and O; its sort is unchecked against measurements", "r²SCAN": -3.87, "RPBE": -4.09, "PBEsol": -3.96}, {"member": "bare NiSi(010), in the setting Pnma, whose b is the shortest axis", "note": "1s of O in OH, bonded to H, and to Si of the surface; the mean of 1 at -4.98 and 1 at -4.12 in r²SCAN; counted from free H2O2's O bonded to H and O; its sort is unchecked against measurements", "r²SCAN": -4.55, "RPBE": -4.74, "PBEsol": -4.6}, {"member": "bare NiAl(110)", "note": "1s of O in OH, bonded to H, and to 2 Al and Ni of the surface; counted from free H2O2's O bonded to H and O; its sort is unchecked against measurements", "r²SCAN": -3.38, "RPBE": -3.67, "PBEsol": -3.48}, {"member": "bare RuAl(110)", "note": "1s of O in OH, bonded to H, and to Al and 2 Ru of the surface; counted from free H2O2's O bonded to H and O; its sort is unchecked against measurements", "r²SCAN": -3.84, "RPBE": -4.05, "PBEsol": -3.8}], "agreement": {"margin": 0.1, "all methods": {"on_each_member's_sign": {"agree": 5, "disagree": 0}, "on_each_pair's_order": {"agree": 9, "disagree": 0, "too_close_to_tell": 1}}, "RPBE against r²SCAN": {"on_each_member's_sign": {"agree": 5, "disagree": 0}, "on_each_pair's_order": {"agree": 9, "disagree": 0, "too_close_to_tell": 1}, "mean_difference": -0.218, "mean_absolute_difference_as_percent_of_the_mean_size": 5.3, "mean_absolute_difference_in_changes_between_members_as_percent_of_their_mean_size": 7.0}, "PBEsol against r²SCAN": {"on_each_member's_sign": {"agree": 5, "disagree": 0}, "on_each_pair's_order": {"agree": 9, "disagree": 0, "too_close_to_tell": 1}, "mean_difference": -0.042, "mean_absolute_difference_as_percent_of_the_mean_size": 1.4, "mean_absolute_difference_in_changes_between_members_as_percent_of_their_mean_size": 10.1}}}, {"quantity": "shift from the substrate's own line, of a surface atom that the species has changed, in eV", "methods_and_checks": ["Plane-wave PAW DFT in VASP 6.6.1, as the difference of total energies with and without a core hole, corrected on a surface for the hole's periodic images. Each functional takes the same structure, which r²SCAN+rVV10 in our DFT code relaxed, mostly from a learned potential's proposal. Each element's binding energies are tied to one measured line, so the functionals' agreement on their size shows little, and it's their changes between members that test them. The runs have a frozen core, and on our test molecules r²SCAN's 2p shifts of Al, Si, P and S were on average 6 to 7% larger than all-electron PySCF's, by up to 0.6 eV, and some metals' were off by as large a share or more. A small shift whose initial- and final-state parts nearly cancel can be off by a larger one. A member with unlike atoms of an element gives the sort that its note names. Unless the quantity names an element, that atom can be of another element from one member to the next, as the one that binds comes first. Outside metals each face has its own zero, its vacuum level, so a change of binding energy between faces includes that of their potentials, and spectra wouldn't show it as it stands. Members can differ in their site and coverage, and their own records have the known errors."], "members": [{"member": "bare C54-TiSi₂(001)", "note": "2p3/2 of surface Ti bonded to 7 Si, and to O of the species; its sort is unchecked against measurements", "r²SCAN": 0.7, "RPBE": 0.66, "PBEsol": 0.67}, {"member": "bare CoSi₂(111), ending in a Si–Co–Si trilayer", "note": "2p3/2 of surface Co bonded to 7 Si, and to O of the species; its sort is unchecked against measurements", "r²SCAN": -0.3, "RPBE": -0.31, "PBEsol": -0.29}, {"member": "bare NiSi(010), in the setting Pnma, whose b is the shortest axis", "note": "2p3/2 of surface Si bonded to 4 Ni and Si, and to O of the species; its sort is unchecked against measurements", "r²SCAN": 0.21, "RPBE": 0.16, "PBEsol": 0.17}, {"member": "bare NiAl(110)", "note": "2p3/2 of surface Al bonded to 6 Ni and 3 Al, and to 2 O of the species; its sort is unchecked against measurements", "r²SCAN": 1.21, "RPBE": 1.14, "PBEsol": 1.11}, {"member": "bare RuAl(110)", "note": "3d5/2 of surface Ru bonded to 6 Al and 4 Ru, and to O of the species; its sort is unchecked against measurements", "r²SCAN": -0.01, "RPBE": -0.03, "PBEsol": -0.02}], "agreement": {"margin": 0.1, "all methods": {"on_each_member's_sign": {"agree": 4, "disagree": 0, "too_close_to_tell": 1}, "on_each_pair's_order": {"agree": 10, "disagree": 0}}, "RPBE against r²SCAN": {"on_each_member's_sign": {"agree": 4, "disagree": 0, "too_close_to_tell": 1}, "on_each_pair's_order": {"agree": 10, "disagree": 0}, "mean_difference": -0.038, "mean_absolute_difference_as_percent_of_the_mean_size": 7.8, "mean_absolute_difference_in_changes_between_members_as_percent_of_their_mean_size": 4.0}, "PBEsol against r²SCAN": {"on_each_member's_sign": {"agree": 4, "disagree": 0, "too_close_to_tell": 1}, "on_each_pair's_order": {"agree": 10, "disagree": 0}, "mean_difference": -0.034, "mean_absolute_difference_as_percent_of_the_mean_size": 7.8, "mean_absolute_difference_in_changes_between_members_as_percent_of_their_mean_size": 6.7}}}]}